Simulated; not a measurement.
{"material": "amorphous Nb₀.₆Hf₀.₄O₁.₆₇N₀.₄₂ on InGaAs₂", "family": "amorphous insulators on silicon, germanium and other cubic channels", "design": {"channel": "InGaAs2", "host": "Nb", "guest": "Hf", "share": 0.4, "nitrogen": 0.2}, "what": "one periodic stack of amorphous Nb₀.₆Hf₀.₄O₁.₆₇N₀.₄₂ and InGaAs₂(001), with two interfaces", "formula": "Ga24Hf18In24Nb27As40N21O84", "method": "A stack is periodic, with two abrupt interfaces on InGaAs₂(001), and has no native oxide, interlayer, hydrogen or fixed charge. Both of the channel's faces end in Ga and In. The insulator has just enough extra anions to take the electrons of the faces' cut bonds. The channel is an unstrained, ordered cell of eight atoms, and not a random alloy. The insulator was melted and quenched between the faces by the learned potential PET-MAD, with every mass set to 25 u, under restraints that keep the channel whole, its back bonds free of anions, the anions apart and the film unpolarised. Then r²SCAN relaxed it for up to about eight steps at one k-point, with the channel's inner planes held, and lined up the two sides by the potentials at their atoms. The insulator's edges are medians over 6 cells of the glass alone, which PET-MAD quenched and r²SCAN relaxed. They are from PBE0 with 1/ε∞ of exact exchange, in one snapshot of PET-MAD's zero-point and 300 K vibrations. The channel's edges are HSE06's at r²SCAN's lattice, with the valence edge raised as spin–orbit coupling raises r²SCAN's. The code is our DFT code, but for the channel's lattice and spin–orbit shift and the glass's ε∞, which are VASP's.", "check_against_measurements": {"summary": "This method failed its check, against internal photoemission from one group on 12 channels and photoemission from seven groups on silicon. Between channels, a change in the insulator's conduction edge over the channel's valence edge was 0.68 eV off (root mean square), where 0.5 was allowed and predicting no change gives 0.70. A change of insulator was 0.69 eV off for electrons, against 0.64, and 0.87 for holes, against 0.92. Without silica, both were about twice as far off as predicting no change. Against internal photoemission, the conduction edges of insulators other than silica lay 0.5 eV too low on silicon, on average, and 0.5 eV too high on germanium. Barriers for holes were 0.7 eV too high on average, and Al₂O₃'s and HfO₂'s on silicon 0.9 to 2.3 eV too high. Nine of the alloy channels weren't compared, SiGe among them. The channel's gap, which the barrier for electrons subtracts, is unchecked, as are the density, the permittivity and the bonds.", "properties": {}}, "caveats": ["The potential feels no long-range field, and it sets where the ions near the interface end up, and so the interface's dipole. Melting eight pairs again in r²SCAN moved their mean barriers by up to 0.7 eV, and the standard errors leave that out.", "A stack has a gap if r²SCAN gives it over 0.3 eV at its one k-point. The others are averaged in, and the mean is unsound if they are the majority.", "By our own rule, a cell is partly crystallised if its cations' strongest Bragg peak is over half a perfect crystal's. Glassy ones have 0.15 to 0.4 of it, and some lie between.", "The hybrid's gaps of these glasses can miss those of real films by about 2 eV either way. Silica's is 9.9 eV against a measured 8.9 (Afanas'ev and Stesmans, 2000)."], "this_stack": {"electron_barrier_ev": 1.27, "hole_barrier_ev": 2.101, "r2scan_gap_at_one_k_point_ev": 1.413}, "mean_of_all_stacks": {"electron_barrier_ev": 1.334, "hole_barrier_ev": 2.033, "percent_with_a_gap": 100.0}, "partly_crystallised": false, "strongest_bragg_peak_of_the_cations": 0.238, "mean_atom_of_the_channel_faces": {"bonds_to_insulator_anions": 2.25, "bonds_to_insulator_cations": 0.125, "bonds_along_the_face": 0.0, "share_with_under_four_bonds": 0.0}, "largest_force_left_ev_angstrom": 0.101, "quench_ps": 13.8, "structure_from_learned_potential": {"lattice_angstrom": [[11.782, 0.0, 0.0], [0.0, 11.782, 0.0], [0.0, 0.0, 32.981]], "sites_fractional": [["Ga", 0.9583, 0.9856, 0.4443], ["In", 0.2627, 0.2562, 0.4507], ["Ga", 0.0137, 0.486, 0.4374], ["In", 0.1973, 0.7195, 0.45], ["Ga", 0.5416, 0.9993, 0.4395], ["In", 0.7212, 0.243, 0.4459], ["Ga", 0.5141, 0.5519, 0.4537], ["In", 0.7693, 0.7405, 0.4495], ["As", 0.1275, 0.358, 0.3988], ["As", 0.3916, 0.1194, 0.4066], ["As", 0.0985, 0.8718, 0.404], ["As", 0.3781, 0.6446, 0.4072], ["As", 0.6031, 0.3915, 0.4071], ["As", 0.8783, 0.1377, 0.4019], ["As", 0.6319, 0.8578, 0.3972], ["As", 0.8871, 0.6165, 0.3988], ["Ga", 0.9991, 0.2471, 0.3557], ["In", 0.2475, 0.9972, 0.3603], ["Ga", 0.9969, 0.7477, 0.3558], ["In", 0.2584, 0.5046, 0.3591], ["Ga", 0.4977, 0.2524, 0.3594], ["In", 0.7524, 0.0022, 0.3566], ["Ga", 0.4982, 0.752, 0.3568], ["In", 0.7441, 0.4951, 0.3574], ["As", 0.1151, 0.125, 0.3126], ["As", 0.385, 0.375, 0.3126], ["As", 0.1151, 0.625, 0.3126], ["As", 0.385, 0.875, 0.3126], ["As", 0.6151, 0.125, 0.3126], ["As", 0.885, 0.375, 0.3126], ["As", 0.6151, 0.625, 0.3126], ["As", 0.885, 0.875, 0.3126], ["Ga", 0.0, 0.0, 0.2679], ["In", 0.25, 0.25, 0.2679], ["Ga", 0.0, 0.5, 0.2679], ["In", 0.25, 0.75, 0.2679], ["Ga", 0.5, 0.0, 0.2679], ["In", 0.75, 0.25, 0.2679], ["Ga", 0.5, 0.5, 0.2679], ["In", 0.75, 0.75, 0.2679], ["As", 0.1151, 0.375, 0.2233], ["As", 0.385, 0.125, 0.2233], ["As", 0.1151, 0.875, 0.2233], ["As", 0.385, 0.625, 0.2233], ["As", 0.6151, 0.375, 0.2233], ["As", 0.885, 0.125, 0.2233], ["As", 0.6151, 0.875, 0.2233], ["As", 0.885, 0.625, 0.2233], ["Ga", 0.0, 0.25, 0.1786], ["In", 0.25, 0.0, 0.1786], ["Ga", 0.0, 0.75, 0.1786], ["In", 0.25, 0.5, 0.1786], ["Ga", 0.5, 0.25, 0.1786], ["In", 0.75, 0.0, 0.1786], ["Ga", 0.5, 0.75, 0.1786], ["In", 0.75, 0.5, 0.1786], ["As", 0.1151, 0.125, 0.134], ["As", 0.385, 0.375, 0.134], ["As", 0.1151, 0.625, 0.134], ["As", 0.385, 0.875, 0.134], ["As", 0.6151, 0.125, 0.134], ["As", 0.885, 0.375, 0.134], ["As", 0.6151, 0.625, 0.134], ["As", 0.885, 0.875, 0.134], ["Ga", 0.0046, 0.9984, 0.0888], ["In", 0.2516, 0.2484, 0.0887], ["Ga", 0.9899, 0.5133, 0.0864], ["In", 0.2418, 0.7579, 0.0901], ["Ga", 0.5006, 0.0064, 0.0865], ["In", 0.7448, 0.2534, 0.0895], ["Ga", 0.4969, 0.5028, 0.0918], ["In", 0.7462, 0.7513, 0.0884], ["As", 0.1278, 0.3927, 0.0471], ["As", 0.3902, 0.1406, 0.0398], ["As", 0.1289, 0.8864, 0.0397], ["As", 0.3784, 0.6279, 0.0504], ["As", 0.6147, 0.3898, 0.0469], ["As", 0.885, 0.1256, 0.0469], ["As", 0.62, 0.8806, 0.0408], ["As", 0.878, 0.6453, 0.0371], ["Ga", 0.9961, 0.2721, 0.0118], ["In", 0.282, 0.0007, 0.9909], ["Ga", 0.0406, 0.7647, 0.9861], ["In", 0.2741, 0.4997, 0.9972], ["Ga", 0.4957, 0.2968, 0.9967], ["In", 0.8053, 0.967, 0.9993], ["Ga", 0.4877, 0.7496, 0.0051], ["In", 0.7009, 0.5437, 0.9983], ["Nb", 0.884, 0.3399, 0.5303], ["Nb", 0.2567, 0.9604, 0.6189], ["Nb", 0.7153, 0.9693, 0.5101], ["Hf", 0.4785, 0.8239, 0.8682], ["O", 0.4463, 0.9143, 0.8119], ["Nb", 0.0707, 0.1248, 0.8256], ["O", 0.0571, 0.5459, 0.8102], ["O", 0.0723, 0.6341, 0.5597], ["Nb", 0.8079, 0.9209, 0.6896], ["Hf", 0.8372, 0.8417, 0.5802], ["Nb", 0.3882, 0.8615, 0.7064], ["O", 0.8341, 0.4174, 0.8398], ["N", 0.0814, 0.2456, 0.7841], ["O", 0.4424, 0.6831, 0.898], ["O", 0.5738, 0.9161, 0.9023], ["O", 0.5915, 0.0569, 0.7785], ["O", 0.7481, 0.264, 0.5107], ["O", 0.0377, 0.0412, 0.4878], ["Hf", 0.2849, 0.0516, 0.8922], ["O", 0.7731, 0.5328, 0.7234], ["O", 0.1306, 0.9706, 0.8566], ["O", 0.8285, 0.9126, 0.4677], ["N", 0.0844, 0.5953, 0.4727], ["O", 0.6513, 0.4621, 0.9436], ["N", 0.7034, 0.0889, 0.8762], ["N", 0.2646, 0.2659, 0.5147], ["Nb", 0.583, 0.6785, 0.5358], ["Hf", 0.8811, 0.9015, 0.8123], ["O", 0.2876, 0.9288, 0.746], ["Nb", 0.29, 0.7545, 0.9291], ["Hf", 0.252, 0.9119, 0.8121], ["Hf", 0.0212, 0.2243, 0.9154], ["Nb", 0.097, 0.6669, 0.7744], ["Nb", 0.296, 0.152, 0.5552], ["Nb", 0.9864, 0.4944, 0.951], ["O", 0.7792, 0.8782, 0.7601], ["N", 0.6105, 0.0689, 0.5466], ["Nb", 0.6493, 0.6021, 0.8181], ["N", 0.469, 0.2626, 0.8042], ["O", 0.1673, 0.9523, 0.6671], ["O", 0.8644, 0.1718, 0.7322], ["Hf", 0.7565, 0.4233, 0.8965], ["O", 0.0661, 0.1992, 0.9709], ["N", 0.3148, 0.8725, 0.8799], ["Hf", 0.6188, 0.4573, 0.722], ["Nb", 0.8074, 0.1843, 0.8545], ["O", 0.0727, 0.3973, 0.9205], ["O", 0.9105, 0.3906, 0.9841], ["O", 0.653, 0.6926, 0.7613], ["O", 0.4764, 0.5437, 0.51], ["O", 0.4319, 0.418, 0.8793], ["O", 0.7974, 0.7643, 0.6937], ["O", 0.7469, 0.2164, 0.8001], ["Hf", 0.0128, 0.0563, 0.5444], ["O", 0.5987, 0.4655, 0.7898], ["N", 0.8511, 0.4771, 0.646], ["O", 0.3246, 0.4617, 0.565], ["Nb", 0.5361, 0.377, 0.8408], ["O", 0.8088, 0.9241, 0.6316], ["O", 0.3896, 0.032, 0.5911], ["N", 0.241, 0.8158, 0.5974], ["O", 0.8421, 0.0055, 0.5468], ["O", 0.8909, 0.6948, 0.6023], ["O", 0.1027, 0.1216, 0.7125], ["Nb", 0.1398, 0.7814, 0.5563], ["Hf", 0.0393, 0.9257, 0.9122], ["O", 0.5316, 0.8669, 0.728], ["O", 0.3104, 0.596, 0.9445], ["O", 0.203, 0.5723, 0.743], ["O", 0.2028, 0.7502, 0.8046], ["O", 0.3565, 0.413, 0.4637], ["O", 0.366, 0.8249, 0.974], ["N", 0.6408, 0.594, 0.5765], ["Hf", 0.977, 0.395, 0.8106], ["O", 0.5721, 0.2199, 0.9584], ["O", 0.5572, 0.6412, 0.973], ["O", 0.1148, 0.793, 0.7284], ["O", 0.1578, 0.1738, 0.8789], ["O", 0.0294, 0.3516, 0.6901], ["O", 0.7207, 0.7509, 0.9013], ["Nb", 0.6009, 0.2296, 0.5466], ["O", 0.4186, 0.4152, 0.9703], ["O", 0.9833, 0.2569, 0.8512], ["O", 0.3874, 0.9446, 0.6598], ["O", 0.9429, 0.0668, 0.9071], ["O", 0.6087, 0.4625, 0.6621], ["O", 0.1061, 0.989, 0.7816], ["Hf", 0.6997, 0.4666, 0.6132], ["O", 0.0047, 0.8749, 0.5613], ["N", 0.1352, 0.7816, 0.936], ["O", 0.8453, 0.278, 0.9074], ["O", 0.4545, 0.5061, 0.7264], ["Hf", 0.4717, 0.9518, 0.5433], ["N", 0.3543, 0.7113, 0.6907], ["O", 0.3952, 0.055, 0.9406], ["O", 0.3587, 0.0484, 0.5153], ["O", 0.4704, 0.782, 0.5537], ["Nb", 0.1143, 0.9465, 0.7224], ["N", 0.6177, 0.5298, 0.8683], ["O", 0.6312, 0.6506, 0.4757], ["O", 0.6431, 0.2877, 0.7258], ["O", 0.538, 0.3123, 0.5002], ["N", 0.17, 0.0525, 0.5754], ["Hf", 0.6089, 0.8617, 0.7824], ["O", 0.9761, 0.2217, 0.5497], ["O", 0.4614, 0.1145, 0.8725], ["Nb", 0.7072, 0.1599, 0.7486], ["Nb", 0.3219, 0.5657, 0.7049], ["Hf", 0.7515, 0.9268, 0.8969], ["Hf", 0.5642, 0.0888, 0.9244], ["O", 0.6784, 0.3139, 0.587], ["Nb", 0.2399, 0.4062, 0.6086], ["Nb", 0.9709, 0.576, 0.5142], ["O", 0.2871, 0.4744, 0.6578], ["O", 0.6632, 0.082, 0.4624], ["Nb", 0.0129, 0.2358, 0.7314], ["N", 0.7006, 0.8273, 0.539], ["N", 0.8036, 0.6545, 0.8217], ["Nb", 0.8443, 0.689, 0.877], ["O", 0.9641, 0.7708, 0.7841], ["O", 0.9521, 0.9522, 0.7066], ["N", 0.9155, 0.8392, 0.873], ["O", 0.4468, 0.2541, 0.5632], ["N", 0.8845, 0.4733, 0.5621], ["O", 0.718, 0.8978, 0.8331], ["Nb", 0.9643, 0.5524, 0.6135], ["O", 0.2572, 0.2531, 0.6066], ["O", 0.551, 0.7318, 0.8231], ["Nb", 0.9337, 0.4833, 0.7001], ["O", 0.0908, 0.4402, 0.5993], ["N", 0.8786, 0.5569, 0.9128], ["O", 0.6494, 0.3006, 0.8684], ["O", 0.7061, 0.0366, 0.7065], ["O", 0.5481, 0.9184, 0.4885], ["O", 0.1762, 0.0111, 0.9377], ["O", 0.2114, 0.797, 0.508], ["O", 0.9692, 0.6103, 0.7351], ["O", 0.926, 0.392, 0.7536], ["O", 0.0702, 0.6023, 0.98], ["Hf", 0.4908, 0.5323, 0.9266], ["Nb", 0.3981, 0.3871, 0.5171], ["N", 0.937, 0.4211, 0.4848], ["Nb", 0.463, 0.1114, 0.8153], ["O", 0.7099, 0.0072, 0.9495], ["O", 0.9301, 0.8733, 0.9626], ["N", 0.9146, 0.0696, 0.8224], ["Hf", 0.8214, 0.6978, 0.7494], ["O", 0.0376, 0.5703, 0.6638], ["O", 0.8667, 0.6839, 0.5034], ["O", 0.2994, 0.0818, 0.8212]]}, "structure_after_r2scan": {"lattice_angstrom": [[11.782, 0.0, 0.0], [0.0, 11.782, 0.0], [0.0, 0.0, 32.981]], "sites_fractional": [["Ga", 0.9639, 0.9833, 0.444], ["In", 0.2716, 0.2607, 0.45], ["Ga", 0.0166, 0.4874, 0.4379], ["In", 0.2041, 0.7205, 0.4496], ["Ga", 0.5427, 0.9963, 0.4388], ["In", 0.7231, 0.2398, 0.4465], ["Ga", 0.514, 0.5413, 0.4544], ["In", 0.7736, 0.7371, 0.4537], ["As", 0.1301, 0.3585, 0.3994], ["As", 0.3946, 0.1194, 0.4062], ["As", 0.1017, 0.8703, 0.4035], ["As", 0.3826, 0.6429, 0.4075], ["As", 0.605, 0.3878, 0.4068], ["As", 0.8821, 0.1372, 0.4027], ["As", 0.636, 0.8536, 0.3982], ["As", 0.8884, 0.6172, 0.4004], ["Ga", 0.9999, 0.2479, 0.3559], ["In", 0.249, 0.9981, 0.3602], ["Ga", 0.9971, 0.7475, 0.356], ["In", 0.2594, 0.506, 0.3593], ["Ga", 0.499, 0.2518, 0.3588], ["In", 0.753, 0.0021, 0.3573], ["Ga", 0.5003, 0.7528, 0.3569], ["In", 0.7454, 0.4962, 0.358], ["As", 0.1151, 0.125, 0.3126], ["As", 0.385, 0.375, 0.3126], ["As", 0.1151, 0.625, 0.3126], ["As", 0.385, 0.875, 0.3126], ["As", 0.6151, 0.125, 0.3126], ["As", 0.885, 0.375, 0.3126], ["As", 0.6151, 0.625, 0.3126], ["As", 0.885, 0.875, 0.3126], ["Ga", 0.0, 0.0, 0.2679], ["In", 0.25, 0.25, 0.2679], ["Ga", 0.0, 0.5, 0.2679], ["In", 0.25, 0.75, 0.2679], ["Ga", 0.5, 0.0, 0.2679], ["In", 0.75, 0.25, 0.2679], ["Ga", 0.5, 0.5, 0.2679], ["In", 0.75, 0.75, 0.2679], ["As", 0.1151, 0.375, 0.2233], ["As", 0.385, 0.125, 0.2233], ["As", 0.1151, 0.875, 0.2233], ["As", 0.385, 0.625, 0.2233], ["As", 0.6151, 0.375, 0.2233], ["As", 0.885, 0.125, 0.2233], ["As", 0.6151, 0.875, 0.2233], ["As", 0.885, 0.625, 0.2233], ["Ga", 0.0, 0.25, 0.1786], ["In", 0.25, 0.0, 0.1786], ["Ga", 0.0, 0.75, 0.1786], ["In", 0.25, 0.5, 0.1786], ["Ga", 0.5, 0.25, 0.1786], ["In", 0.75, 0.0, 0.1786], ["Ga", 0.5, 0.75, 0.1786], ["In", 0.75, 0.5, 0.1786], ["As", 0.1151, 0.125, 0.134], ["As", 0.385, 0.375, 0.134], ["As", 0.1151, 0.625, 0.134], ["As", 0.385, 0.875, 0.134], ["As", 0.6151, 0.125, 0.134], ["As", 0.885, 0.375, 0.134], ["As", 0.6151, 0.625, 0.134], ["As", 0.885, 0.875, 0.134], ["Ga", 0.006, 0.9961, 0.0884], ["In", 0.254, 0.2452, 0.0886], ["Ga", 0.9919, 0.5106, 0.0862], ["In", 0.2429, 0.7568, 0.0895], ["Ga", 0.5016, 0.0039, 0.0861], ["In", 0.7464, 0.251, 0.0894], ["Ga", 0.4981, 0.5009, 0.0913], ["In", 0.7474, 0.7501, 0.0877], ["As", 0.1269, 0.3871, 0.047], ["As", 0.3899, 0.1336, 0.0394], ["As", 0.126, 0.8808, 0.0388], ["As", 0.3757, 0.6209, 0.05], ["As", 0.614, 0.3839, 0.0469], ["As", 0.8824, 0.1192, 0.0467], ["As", 0.6186, 0.8765, 0.0399], ["As", 0.8778, 0.6373, 0.0366], ["Ga", 0.9944, 0.2644, 0.0124], ["In", 0.2829, 0.9901, 0.9901], ["Ga", 0.0351, 0.7491, 0.9873], ["In", 0.2709, 0.4918, 0.9965], ["Ga", 0.4957, 0.2872, 0.9967], ["In", 0.8067, 0.9582, 0.9986], ["Ga", 0.4878, 0.7399, 0.0048], ["In", 0.7009, 0.5343, 0.9975], ["Nb", 0.8909, 0.3353, 0.5306], ["Nb", 0.2682, 0.9527, 0.6195], ["Nb", 0.7187, 0.9666, 0.5089], ["Hf", 0.4819, 0.8119, 0.8685], ["O", 0.4447, 0.8996, 0.8125], ["Nb", 0.069, 0.1071, 0.8261], ["O", 0.0525, 0.5254, 0.8104], ["O", 0.0868, 0.6274, 0.5594], ["Nb", 0.8082, 0.9004, 0.6846], ["Hf", 0.8436, 0.8215, 0.5743], ["Nb", 0.3786, 0.8519, 0.7033], ["O", 0.8283, 0.383, 0.8383], ["N", 0.0758, 0.2257, 0.7837], ["O", 0.4456, 0.6728, 0.8987], ["O", 0.5747, 0.9066, 0.9026], ["O", 0.5844, 0.0406, 0.7758], ["O", 0.7557, 0.2582, 0.5108], ["O", 0.0432, 0.0335, 0.4887], ["Hf", 0.2853, 0.038, 0.8916], ["O", 0.7717, 0.5145, 0.7242], ["O", 0.1298, 0.9531, 0.8567], ["O", 0.8348, 0.9102, 0.4668], ["N", 0.0878, 0.5994, 0.4731], ["O", 0.6494, 0.4489, 0.9434], ["N", 0.706, 0.0799, 0.876], ["N", 0.2753, 0.2624, 0.5147], ["Nb", 0.5827, 0.6698, 0.5356], ["Hf", 0.8783, 0.8853, 0.8115], ["O", 0.2845, 0.9116, 0.7477], ["Nb", 0.29, 0.7436, 0.9289], ["Hf", 0.252, 0.8926, 0.8123], ["Hf", 0.0169, 0.2059, 0.9159], ["Nb", 0.094, 0.6482, 0.7753], ["Nb", 0.3013, 0.1404, 0.5541], ["Nb", 0.9858, 0.4795, 0.9494], ["O", 0.7773, 0.8598, 0.7602], ["N", 0.618, 0.063, 0.5475], ["Nb", 0.6451, 0.5859, 0.8168], ["N", 0.4641, 0.2477, 0.8044], ["O", 0.1972, 0.9298, 0.6723], ["O", 0.861, 0.1497, 0.7313], ["Hf", 0.7527, 0.4081, 0.8963], ["O", 0.0623, 0.1884, 0.9719], ["N", 0.3161, 0.8579, 0.8803], ["Hf", 0.6178, 0.4406, 0.7205], ["Nb", 0.8045, 0.1767, 0.852], ["O", 0.0715, 0.3797, 0.9205], ["O", 0.9083, 0.3827, 0.9844], ["O", 0.6487, 0.6762, 0.76], ["O", 0.4805, 0.5405, 0.5114], ["O", 0.4293, 0.4061, 0.8794], ["O", 0.7928, 0.7466, 0.6928], ["O", 0.7391, 0.1937, 0.797], ["Hf", 0.0163, 0.0478, 0.5448], ["O", 0.594, 0.4477, 0.7891], ["N", 0.8538, 0.4702, 0.647], ["O", 0.3381, 0.453, 0.5672], ["Nb", 0.5308, 0.3632, 0.84], ["O", 0.8094, 0.8989, 0.6271], ["O", 0.3959, 0.0292, 0.5904], ["N", 0.251, 0.8092, 0.5979], ["O", 0.8479, 0.9925, 0.546], ["O", 0.9055, 0.6842, 0.6028], ["O", 0.0977, 0.0997, 0.7119], ["Nb", 0.1504, 0.7776, 0.5558], ["Hf", 0.0403, 0.9076, 0.9123], ["O", 0.5161, 0.8489, 0.7292], ["O", 0.3111, 0.5839, 0.9436], ["O", 0.2043, 0.5572, 0.7443], ["O", 0.1966, 0.7323, 0.8066], ["O", 0.3686, 0.4125, 0.4642], ["O", 0.3652, 0.8145, 0.9741], ["N", 0.6491, 0.5936, 0.5768], ["Hf", 0.9749, 0.3736, 0.8097], ["O", 0.5719, 0.2069, 0.9592], ["O", 0.5575, 0.63, 0.9735], ["O", 0.1112, 0.7733, 0.7294], ["O", 0.1542, 0.1568, 0.8786], ["O", 0.0243, 0.3305, 0.6892], ["O", 0.7176, 0.7392, 0.9011], ["Nb", 0.6084, 0.2238, 0.547], ["O", 0.4171, 0.4054, 0.9709], ["O", 0.9817, 0.238, 0.8518], ["O", 0.4065, 0.9291, 0.6558], ["O", 0.9431, 0.0475, 0.91], ["O", 0.6142, 0.4512, 0.6609], ["O", 0.1001, 0.9684, 0.7818], ["Hf", 0.7069, 0.4617, 0.6123], ["O", 0.0124, 0.8654, 0.5609], ["N", 0.1357, 0.7676, 0.9381], ["O", 0.8435, 0.2644, 0.9079], ["O", 0.4554, 0.4963, 0.7253], ["Hf", 0.4797, 0.9441, 0.5431], ["N", 0.3466, 0.6993, 0.6902], ["O", 0.395, 0.0455, 0.94], ["O", 0.3614, 0.038, 0.515], ["O", 0.4752, 0.7762, 0.5549], ["Nb", 0.1134, 0.9267, 0.7232], ["N", 0.6174, 0.5165, 0.8675], ["O", 0.6361, 0.6406, 0.4761], ["O", 0.6386, 0.2695, 0.7234], ["O", 0.5478, 0.3106, 0.5009], ["N", 0.1763, 0.0413, 0.5761], ["Hf", 0.6057, 0.8448, 0.7809], ["O", 0.9813, 0.2137, 0.5489], ["O", 0.4622, 0.0964, 0.8708], ["Nb", 0.701, 0.1397, 0.7457], ["Nb", 0.3203, 0.5517, 0.7049], ["Hf", 0.7532, 0.9171, 0.8965], ["Hf", 0.5652, 0.0788, 0.9235], ["O", 0.6859, 0.3079, 0.5872], ["Nb", 0.2471, 0.3938, 0.6084], ["Nb", 0.9815, 0.5744, 0.5154], ["O", 0.2896, 0.4574, 0.6586], ["O", 0.6643, 0.0784, 0.4624], ["Nb", 0.0078, 0.2151, 0.7302], ["N", 0.699, 0.822, 0.5345], ["N", 0.7998, 0.637, 0.8207], ["Nb", 0.8397, 0.6752, 0.8762], ["O", 0.9618, 0.7517, 0.7848], ["O", 0.9544, 0.9283, 0.7018], ["N", 0.9144, 0.8233, 0.8727], ["O", 0.453, 0.2464, 0.5627], ["N", 0.889, 0.4647, 0.5645], ["O", 0.7158, 0.8852, 0.833], ["Nb", 0.9721, 0.5413, 0.6145], ["O", 0.2641, 0.2412, 0.6064], ["O", 0.5497, 0.7177, 0.8228], ["Nb", 0.9346, 0.4662, 0.7], ["O", 0.0987, 0.431, 0.599], ["N", 0.8763, 0.5418, 0.9109], ["O", 0.6437, 0.2865, 0.868], ["O", 0.706, 0.013, 0.704], ["O", 0.5471, 0.9163, 0.4877], ["O", 0.1768, 0.9986, 0.9371], ["O", 0.2239, 0.7938, 0.5081], ["O", 0.9672, 0.5924, 0.7357], ["O", 0.9233, 0.372, 0.753], ["O", 0.0706, 0.5852, 0.9791], ["Hf", 0.4885, 0.5202, 0.9262], ["Nb", 0.4056, 0.3791, 0.5185], ["N", 0.9452, 0.4209, 0.4862], ["Nb", 0.457, 0.0957, 0.8137], ["O", 0.7093, 0.9961, 0.9493], ["O", 0.9288, 0.8596, 0.963], ["N", 0.9127, 0.0529, 0.8242], ["Hf", 0.8181, 0.6806, 0.7491], ["O", 0.0444, 0.5501, 0.6657], ["O", 0.8775, 0.6899, 0.5106], ["O", 0.2936, 0.0655, 0.8212]]}, "definitions": "The barrier for holes is the channel's valence edge less the insulator's, and that for electrons is the insulator's conduction edge less the channel's. By our own rule, the glass's valence edge passes over one filled level for every 20 anions, which in oxides usually puts it 0.2 to 0.7 eV under the highest, and with nitrogen can put it further. Its conduction edge passes over up to as many empty levels that are spread over fewer than ten atoms.", "run_times": ["r²SCAN and HSE06 on the channel's crystal in our DFT code (8 atoms): 279 s on 16 vCPUs (AMD EPYC).", "melt, quench and vibrations of the glass with PET-MAD, 6 runs (102 atoms): 808 to 2,005 s each on 4 vCPUs (AMD EPYC, Intel Xeon).", "r²SCAN relaxation of the glass in our DFT code, 6 runs (102 atoms): 357 to 1,742 s each on 16 vCPUs (Intel Xeon).", "levels of the glass in our DFT code, once with HSE06 and twice with dielectric-dependent PBE0, 6 runs (102 atoms): 383 to 773 s each on 16 vCPUs (Intel Xeon).", "melt and quench of the insulator on the channel with PET-MAD, 10 runs (238 atoms): 601 to 1,536 s each on 16 vCPUs (AMD EPYC, Intel Xeon).", "r²SCAN relaxation of the stack in our DFT code, 10 runs (238 atoms): 359 to 952 s each on 16 vCPUs (Intel Xeon)."]}